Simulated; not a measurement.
{"formula": "NiIrSbO6", "space_group": "P4_2nm", "property": "band gap and magnetic moments under pressure", "method": {"name": "r²SCAN+U (U = 2.4 eV on Ni), from cells of slightly less and more volume with the shape and atoms relaxed, at 0 K", "program": "dft", "known_error": "In our tests of r²SCAN on nine mostly stiff crystals without moments, the gap's dE/d ln V was on average 1.0 eV from the measured one and its dE/dP 7 meV per GPa, though a soft crystal's error per GPa can be many times that, and those tests say nothing of a magnet's slopes."}, "notes": ["The slopes leave out spin–orbit coupling, which can change them.", "The remaining notes are on the crystal's structure and ground state.", "The magnetic orders were compared without spin–orbit coupling, which is strong on Ir, and can change which is lowest.", "r²SCAN+U can choose the wrong magnetic order, or give one to a crystal that really has none."], "caution": "Some of these results are doubtful; see the notes after them.", "structure": {"cell": {"a": 4.574, "c": 9.334}, "sites": [["Ni", "2a", 0, 0, 0], ["Ir", "2a", 0, 0, 0.3356], ["Sb", "2a", 0, 0, 0.6685], ["O", "4c", 0.1909, 0.1909, 0.4981], ["O", "4c", 0.1934, 0.1934, 0.1701], ["O", "4c", 0.2015, 0.2015, 0.8314]], "relaxed_in": "r²SCAN+U (U = 2.4 eV on Ni)", "starting_structure": "a calculated one from the Alexandria database"}, "values": {"gap_slope_with_pressure_meV_per_GPa": -5.1, "gap_slope_with_log_volume_eV": 1.08, "least_direct_gap_slope_with_log_volume_eV": 0.67, "log_moment_slope_with_log_volume": 0.32, "hydrostatic_bulk_modulus_GPa": 212}, "ground_state": {"method": "r²SCAN+U", "program": "dft", "energy_above_hull_meV_per_atom": 34, "band_gap_eV": 0.64, "band_gap_with_spin_orbit_eV": 0.55, "magnetic_order": "antiferromagnetic"}, "notes_on_the_results": {"notes": ["With 2% less and more volume (steps of 0.02 in ln V), and the shape and atoms relaxed, in the same magnetic order, the pressure changes by +4.45 and −4.04 GPa, which is a bulk modulus of 212 GPa. Each 1% of volume changes a by 0.40% and c by 0.20%.", "The r²SCAN+U gap changes by −22 meV when squeezed and by +22 meV when stretched, so dE/d ln V is 1.08 eV and dE/dP is −5.1 meV per GPa.", "The least direct gap changes by −13 meV when squeezed and by +13 meV when stretched, so its dE/d ln V is 0.67 eV and its dE/dP is −3.2 meV per GPa.", "The integral of the spin density's size, which is 0.41 μB per atom, changes by −0.66% when squeezed and by +0.61% when stretched, so d ln m/d ln V is 0.32.", "A slope of under 1 eV in the volume is within the method's error, so even its sign is unsure.", "The remaining notes are on the crystal's structure and ground state.", "The crystal has moments on Ir, which has no U, and in our tests on such compounds the gap in r²SCAN+U was typically a third of HSE06's."]}, "run_times": {"this_property": ["r²SCAN+U relaxation in a fixed cell, 5 runs (36 atoms, 100 k-points, spin-polarised): from 51 s (1 step) to 2.4 min (5 steps) on 16 vCPUs, summing to 7.9 min.", "r²SCAN+U single point with band energies, 3 runs (36 atoms, 100 k-points, bands at 33 k-points, spin-polarised): 59 to 65 s each on 16 vCPUs (AMD EPYC), summing to 3.1 min.", "Together these used 2.9 vCPU-hours."]}}